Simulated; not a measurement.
{"fragment": "MoCl5", "formula": "MoCl5", "covered_by": "Mo*, 24 in the cell, or 19.4 a nm²", "face": "tetragonal MoSi₂(112)", "about": "Part of a network of reactions for the thermal atomic layer deposition of MoSi2 on itself. The slab was cut from the crystal at rev-vdW-DF2's lattice (a = 3.215, c = 7.867 Å), and is 8.3 Å thick, with its lowest 57% of atoms held and Si outermost. In rev-vdW-DF2 it had the lowest surface energy of 19 endings of 9 low-index faces that aren't polar, each in its smallest cell, at chemical potentials midway between those of the film's equilibria with its two neighbouring solids. In rev-vdW-DF2's tests of this slab with Cl, CO and an adatom, a finer k-mesh than the energies' moved an energy of adsorption by up to 0.02 eV (1.8%), a wider cell (where the site was the same) by 0.03 eV (2.3%), and more held layers by 0.09 eV (7.4%), where the percentages are of those energies' mean size. Its outer atoms shift off their symmetric places, in patterns that lie within 0.02 eV a cell of one another. The film is taken to be this form of the crystal, though it may grow in another, or be amorphous.", "method": "Plane-wave PAW DFT in our DFT code. rev-vdW-DF2 made the structures and vibrations, from starts that learned potentials proposed, and r²SCAN+rVV10, optB88-vdW and RPBE are single points on those structures. optB88-vdW is close kin to rev-vdW-DF2, so their agreement shows little. RPBE has no dispersion, so it binds large fragments too weakly, to the slab and to each other. A star marks what is adsorbed. Energies are electronic, with no zero-point energy unless they say so. PET-MAD ran with D3 dispersion. The slab is Mo24Si60, with its lowest 48 atoms held, in a cell of 1.24 nm² by 27.5 Å, with a dipole correction. Its k-mesh is 2×2 shifted for structures and 3×3 for energies, which are extrapolated from a Gaussian smearing of 0.2 eV. Each energy had a search for lower electronic states. rev-vdW-DF2's also tested for a magnet, and the other methods have spin only where it found one. In a bond or a structure the slab's atoms are marked (s) and the layer's (l), and z is from the slab's highest atom under the layer alone. Atoms count as bonded within 1.22 times the sum of their covalent radii plus 0.1 Å, and hollows of different stacking aren't told apart. Wavenumbers are with the slab held still, so by the reduced mass the stretch of a bond to one of its atoms is too low, by up to about half where that atom is much the lighter. The layer is held still too, so the stretch of a heavy atom's bond to one of its light atoms can be several times too low. The layer serves as the surface. Its atoms stay near their places in the lowest arrangement found in which all touch the slab, and none of the slab's moves by over about 1.8 Å. Each energy is taken against that layer alone. Whatever the equation names is added to the whole layer. Whether such a layer would form, or last at a process's temperature, isn't tested here.", "the_layer_alone_in_rev-vdW-DF2": {"copies_by_their_bonds": {"Mo to 1 Si": 9, "Mo to 2 Mo and 5 Si": 6, "Mo to 1 Mo and 2 Si": 3, "Mo to 1 Mo and 3 Si": 3, "Mo to 2 Si": 3}, "contacts_of_bonding_length_between_copies": {"Mo–Mo": 73}}, "known_errors": ["Against 9 binding energies of H, O and small molecules on Ru, Rh and Ir, derived from measurements, the mean absolute error was 0.33 eV (29% of the mean size) in rev-vdW-DF2, 0.49 (43%) in r²SCAN+rVV10, 0.33 (29%) in optB88-vdW and 0.29 (25%) in RPBE. In rev-vdW-DF2, all of them were too strong. RPBE's error is mostly that of NH₃ and two alkanes, which it binds too weakly or not at all. In rev-vdW-DF2, 7 differences between them of over 0.2 eV (0.61 on average) were 25% off, and 100% had the right sign. So rev-vdW-DF2 missed our pass mark (0.2 eV and 25%, with differences under 50% off and 85% right in sign). Trends between faces are barely tested. No measured case had a halogen, a precursor or a large ligand, or was on Mo or a compound.", "In all 26 whole reactions that were checked against tabulated enthalpies (of metal halides, carbonyls and RuO₄), all four methods put the way from the gaseous precursor to the film too far uphill, by a mean 1.6 to 1.9 eV a molecule (47% to 57% of the mean size). Their spread doesn't show this error, and how it's shared among the steps is unknown.", "That check is of clean faces. Among spectators only two values were checked, water's binding among O on Ru and CO's barrier to burning among O on Rh (with 0.44 of a layer, against the measured 0.5), and the mean absolute error was 0.18 eV (20% of the mean size) in rev-vdW-DF2, 0.33 (37%) in r²SCAN+rVV10, 0.18 (21%) in optB88-vdW and 0.27 (30%) in RPBE. These are too few for a pass.", "A lower arrangement may exist. A fragment that is no step's reactant has seldom had such a start.", "Of 161 random states and tops on covered faces, a search twice as long from another seed found one lower by over 0.1 eV for 29 (18%), by 1.12 eV at most, and only a higher one for 25. It found one for 1 of the 2 that had none.", "In 14 random cases with no spin in the narrower cells, VASP's r²SCAN+rVV10 gave the saddles' heights over their two ends within 0.008 eV of this program's on average (1.0% of their mean size), and 0.04 eV at worst."], "search": "The learned potential PET-MAD relaxed 112 starts, and then 96 changes to the lowest. The starts brought the free molecule down onto the layer, and as that could bond its centre to the surface, 72 more were docked. Another learned potential relaxed the lowest again, with more starts. DFT relaxed 5 of the proposed structures.", "reaction": "MoCl5(g) → MoCl5*", "its_energy_eV": {"covered": {"rev-vdW-DF2": -8.25, "r²SCAN+rVV10": -8.96, "optB88-vdW": -8.31, "RPBE": -6.37, "range": "2.59 eV, 32% of their mean size (0.71 eV without RPBE)", "signs": "agree"}}, "in_rev-vdW-DF2": {"bonded": "Mo to 4 Mo; Cl to 3 Mo (×3); Cl to 2 Mo", "bonds_to_the_slab_Å": {"Mo1–Mo(l)": [2.65, 2.66, 2.67, 2.71], "Cl2–Mo(l)": [2.55, 2.67, 2.68], "Cl4–Mo(l)": [2.52, 2.62, 2.74], "Cl5–Mo(l)": [2.52, 2.55], "Cl6–Mo(l)": [2.54, 2.58, 2.97]}, "own_bonds_Å": {"Mo1–Cl2": 2.65, "Mo1–Cl3": 2.37, "Mo1–Cl4": 2.63, "Mo1–Cl5": 2.48, "Mo1–Cl6": 2.5}, "bader_charge_e": -1.94, "bader_charges_e": {"Mo1": 0.96, "Cl2": -0.59, "Cl3": -0.58, "Cl4": -0.58, "Cl5": -0.57, "Cl6": -0.58}, "work_function_eV": {"the_layer_alone": 4.26, "with_it": 5.21}, "wavenumbers_cm-1": "61 66 122 131 135 141 146 152 156 163 179 193 203 220 231 253 270 350", "structure_Å": "Mo1 0.00 0.00 4.47; Cl2 0.04 2.65 4.58; Cl3 -0.15 -0.08 6.83; Cl4 2.62 0.03 4.70; Cl5 -2.47 0.00 4.19; Cl6 0.01 -2.49 4.27; Mo(l) 1.43 -1.24 2.58; Mo(l) -1.18 1.40 2.55; Mo(l) -1.18 -1.23 2.37; Mo(l) 1.58 1.48 2.92; Mo(l) -1.06 4.05 2.59; Mo(l) 4.05 -0.94 2.73; Mo(l) -0.16 -4.56 2.15"}, "notes": ["So that value says nothing of the layer's effect, and isn't given."], "doubts": ["Some of these results are doubtful; see the notes after them."], "notes_on_the_results": {"doubts": ["MoCl5* moves distant atoms of the slab or the layer by up to 0.5 Å, so its energy may include a change of the face itself.", "In rev-vdW-DF2 2 of 5 starts of MoCl5* didn't stay as they were. The lowest of those became MoCl2* + 3 Cl*, 2.96 eV below the given state, which may be short-lived.", "On PET-MAD 105 of 112 starts of MoCl5* broke up, so it may split as it lands. Its state is only the lowest that stayed whole."]}, "run_times": ["a search for a fragment's layers with the learned potential PET-MAD (112 atoms): 2,851 s on 16 vCPUs (AMD EPYC).", "anneals by molecular dynamics, and relaxations with a learned potential, and not DFT (108 atoms): 99 s on one shared H100.", "relaxations with a learned potential, and not DFT, 2 runs (108 to 114 atoms): 1 to 55 s each on one shared H100.", "rev-vdW-DF2 relaxation of a slab in our DFT code, 10 runs (108 to 114 atoms): 120 to 3,113 s each on 16 vCPUs (AMD EPYC, Intel Xeon).", "rev-vdW-DF2 single point on a slab in our DFT code, with a search for lower electronic states, 6 runs (108 to 114 atoms): 21 to 874 s each on 16 vCPUs (AMD EPYC, Intel Xeon).", "a search for a fragment's poses with the learned potential PET-MAD (114 atoms): 2,847 s on 16 vCPUs (Intel Xeon).", "r²SCAN+rVV10 single point on a slab in our DFT code, with a search for lower electronic states, 3 runs (108 to 114 atoms): 256 to 683 s each on 16 vCPUs (AMD EPYC, Intel Xeon).", "optB88-vdW single point on a slab in our DFT code, with a search for lower electronic states, 3 runs (108 to 114 atoms): 68 to 227 s each on 16 vCPUs (AMD EPYC, Intel Xeon).", "RPBE single point on a slab in our DFT code, with a search for lower electronic states, 3 runs (108 to 114 atoms): 59 to 173 s each on 16 vCPUs (AMD EPYC, Intel Xeon).", "rev-vdW-DF2 force constants of an adsorbate by finite differences in our DFT code (114 atoms): 1,077 s on 16 vCPUs (Intel Xeon)."]}